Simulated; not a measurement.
{"formula": "Ba3H2As4O14", "space_group": "C2/c", "property": "effective masses", "method": {"name": "r²SCAN without spin–orbit coupling or phonons, as the bare bands' conductivity masses, averaged over each edge's carriers at 300 K", "program": "The DFT code and BoltzTraP2 26.3.1", "known_error": "We have no test on bands as narrow as its holes', whose masses depend strongly on the functional, and whose real carriers often hop as small polarons, while in our tests the electrons' masses of 12 semiconductors were 8% off HSE06's."}, "notes": ["A carrier's mass is the harmonic mean over directions.", "The distance to the next band is the least at one k-point, among the states within 0.1 eV of the edge.", "A density-of-states mass gives the effective density of states at 300 K, and can lie under the conductivity mass where a band isn't parabolic.", "The remaining notes are on the crystal's structure and ground state.", "The gap in r²SCAN is typically 20 to 30% too narrow, by our tests."], "values": {"electron_mass_mₑ": 0.53, "electron_masses_by_direction_mₑ": {"at 4° from [101]": 0.5, "along b": 0.53, "at 6° from [10−1]": 0.55}, "electron_density_of_states_mass_mₑ": 0.52, "effective_density_of_conduction_states_at_300_K_per_cm3": 9.3e+18, "conduction_bottom_at": "Γ", "distance_to_the_next_conduction_band_eV": 0.6, "hole_mass_mₑ": 31, "hole_masses_by_direction_mₑ": {"at 13° from a": 20, "at 13° from the normal to the ab plane": 40, "along b": 43}, "hole_density_of_states_mass_mₑ": 18, "effective_density_of_valence_states_at_300_K_per_cm3": 1.9e+21, "valence_top_at": "Γ", "distance_to_the_next_valence_band_eV": 0.0}, "structure": {"cell": {"a": 12.058, "b": 8.358, "c": 14.387, "beta": 106.61}, "sites": [["Ba", "4e", 0, 0.1131, 0.25], ["Ba", "8f", 0.2292, 0.4926, 0.4499], ["H", "8f", 0.2449, 0.2388, 0.774], ["As", "8f", 0.013, 0.2238, 0.5372], ["As", "8f", 0.1639, 0.4594, 0.6919], ["O", "8f", 0.034, 0.4107, 0.6078], ["O", "8f", 0.0637, 0.0757, 0.6155], ["O", "8f", 0.0936, 0.2396, 0.4605], ["O", "8f", 0.1288, 0.2429, 0.0099], ["O", "8f", 0.1472, 0.371, 0.2465], ["O", "8f", 0.1859, 0.3165, 0.7832], ["O", "8f", 0.2276, 0.051, 0.3565]], "relaxed_in": "r²SCAN", "starting_structure": "a calculated one from the Materials Project"}, "ground_state": {"method": "r²SCAN", "program": "dft", "energy_above_hull_meV_per_atom": 9, "magnetic_order": "none"}, "run_times": {"this_property": ["r²SCAN single point with band energies, 7 runs (46 atoms, 16 k-points): from 10 s (bands at 1 k-point) to 2.6 min (bands at 320 k-points) on 16 vCPUs (AMD EPYC), summing to 6.5 min.", "BoltzTraP2, band interpolation and Boltzmann transport (46 atoms, 14 bands, 294 irreducible k-points): 10 s on 4 vCPUs (AMD EPYC).", "Together these used 1.7 vCPU-hours."]}}